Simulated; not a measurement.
{"formula": "RhSb2", "space_group": "P2_1/c", "property": "infrared spectrum", "method": {"name": "r²SCAN, from the harmonic vibrations at Γ and the Born charges", "program": "dft", "known_error": "In our tests of r²SCAN on 200 measured infrared and Raman lines of 41 crystals, half of the frequencies were within 1.6% and nine in ten within 7%, soft ones worst, but no intensity was compared with a measurement."}, "notes": ["By symmetry, the optical modes are 9Ag + 9Bg, seen in Raman spectra alone; and 8Au + 7Bu, seen in infrared spectra alone.", "Only a few kinds of bond are examined in naming a mode's motion, so it may also stretch others.", "The lines are at their harmonic, transverse frequencies. Stability away from Γ wasn't calculated. Intensities are areas, averaged over directions and for a mole of the formula as it's written. A relative one has the largest as 100, and is null where symmetry forbids the line. Brackets give the direction of the field that is absorbed. Only the main shares of the kinetic energy are given.", "The values leave out spin–orbit coupling."], "caution": "Some of these results are doubtful; see the notes after them.", "structure": {"cell": {"a": 6.661, "b": 6.606, "c": 6.738, "beta": 116.21}, "sites": [["Rh", "4e", 0.2288, -0.0001, 0.2133], ["Sb", "4e", 0.1552, 0.1378, 0.8252], ["Sb", "4e", 0.349, 0.6357, 0.1274]], "relaxed_in": "r²SCAN", "starting_structure": "a measured one from the Crystallography Open Database"}, "values": {"infrared_active_lines": 15, "strongest_line_cm-1": null}, "ground_state": {"method": "r²SCAN", "program": "dft", "energy_above_hull_meV_per_atom": 0, "magnetic_order": "none"}, "notes_on_the_results": {"notes": ["In r²SCAN the gap is only 0.06 eV, under our limit of 0.1 eV, below which the response to a field may not be converged. So the spectrum's numbers are only as calculated, and none but the number of lines counts as a value.", "The Born charges, as means over directions and each element's atoms, are −5.59 for Rh and 2.80 for Sb. A line's dipole needn't follow from the mean Born charges, since their principal values run from 1.71 to 3.53 for Sb.", "The highest longitudinal wave lies at 243 cm⁻¹.", "The remaining notes are on the crystal's structure and ground state.", "In r²SCAN, a gap as narrow as this crystal's is often half the real one, or less."]}, "run_times": {"this_property": ["r²SCAN DFPT Γ-point phonons, permittivity and Born charges with their ground state (12 atoms, 144 k-points, further k-points of its own for the field's response): 4.1 min on 16 vCPUs (AMD EPYC)."]}}